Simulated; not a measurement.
{"series": "Capture at the levels of Li_Be in wurtzite BeO", "what_changes": "the charge", "about": "These values are gathered from the members' own records, and the series may have further members that aren't given here. A pair of members is compared in the methods that have both. The methods disagree on it if two put it in opposite orders, each by more than any stated margin, and it's otherwise too close to tell if one is within that margin. Signs are counted likewise. A percentage is null where the mean size is within the margin. Agreement between methods doesn't show that they're right.", "quantities": [{"quantity": "the level above the valence band, in eV", "methods_and_checks": ["DFT, in supercells of 120 to 224 sites, with the screened hybrid HSE06, r²SCAN with 1/ε∞ of exact exchange (DD-r²SCAN), the middle-range hybrid HISS and plain r²SCAN. Each has its own band edges and its own curves, along the line between the two charges' minima. A small v is a vacancy. HSE06's levels passed their lab check, missing 55 measured ones, mostly in Si, Ge and GaN, by 0.13 eV on average (10% of the gap), while HISS's and r²SCAN's failed it. HSE06's differences within a host missed by 0.14 eV, nearly their own mean size, its only three in oxides were about 0.4 eV too shallow, and no gate oxide or silicon nitride was checked."], "members": [{"member": "(+1/0)", "note": "It's outside the gap in r²SCAN.", "HSE06": 0.1, "DD-r²SCAN": 1.23, "HISS": 0.59, "r²SCAN": -0.17}, {"member": "(0/-1)", "HSE06": 0.88, "DD-r²SCAN": 2.04, "HISS": 1.4, "r²SCAN": 0.35}], "agreement": {"margin": 0.03, "all methods": {"on_each_pair's_order": {"disagree": 0}}, "DD-r²SCAN against HSE06": {"on_each_member's_sign": {"agree": 2, "disagree": 0}, "on_each_pair's_order": {"disagree": 0}, "mean_difference": 1.15, "mean_absolute_difference_as_percent_of_the_mean_size": 233.7, "mean_absolute_difference_in_changes_between_members_as_percent_of_their_mean_size": 3.8}, "HISS against HSE06": {"on_each_member's_sign": {"agree": 2, "disagree": 0}, "on_each_pair's_order": {"disagree": 0}, "mean_difference": 0.505, "mean_absolute_difference_as_percent_of_the_mean_size": 103.1, "mean_absolute_difference_in_changes_between_members_as_percent_of_their_mean_size": 3.8}, "r²SCAN against HSE06": {"on_each_pair's_order": {"disagree": 0}, "mean_difference": -0.4, "mean_absolute_difference_as_percent_of_the_mean_size": 81.6, "mean_absolute_difference_in_changes_between_members_as_percent_of_their_mean_size": 33.3}}}, {"quantity": "the mean of the two charges' relaxation energies, in eV", "methods_and_checks": ["DFT, in supercells of 120 to 224 sites, with the screened hybrid HSE06, r²SCAN with 1/ε∞ of exact exchange (DD-r²SCAN), the middle-range hybrid HISS and plain r²SCAN. Each has its own band edges and its own curves, along the line between the two charges' minima. A small v is a vacancy. These missed their lab check: 20 in HSE06, mostly in GaN, were too large by 0.17 eV on average (53% of their mean), as an offset and not a factor, though changes within a host were good to 28%."], "members": [{"member": "(+1/0)", "note": "HSE06's, DD-r²SCAN's, HISS's and r²SCAN's rest on an extended curve.", "DD-r²SCAN": 1.52, "HISS": 1.47, "r²SCAN": 0.39}, {"member": "(0/-1)", "note": "HSE06's, HISS's and r²SCAN's rest on an extended curve.", "HSE06": 1.23, "DD-r²SCAN": 1.61, "HISS": 1.6, "r²SCAN": 0.65}]}, {"quantity": "the classical barrier to capturing a hole, in eV, where the level is in the gap and the curves give one under 2.5", "methods_and_checks": ["DFT, in supercells of 120 to 224 sites, with the screened hybrid HSE06, r²SCAN with 1/ε∞ of exact exchange (DD-r²SCAN), the middle-range hybrid HISS and plain r²SCAN. Each has its own band edges and its own curves, along the line between the two charges' minima. A small v is a vacancy. These missed their lab check: half of 16 in HSE06 were 0.12 to 2.3 eV where the measured activation energy is under 0.09, so a high one doesn't show that the real capture is slow."], "members": [{"member": "(+1/0)", "note": "HSE06's and DD-r²SCAN's rest on an extended curve.", "DD-r²SCAN": 0.01}, {"member": "(0/-1)", "note": "HSE06's, DD-r²SCAN's, HISS's and r²SCAN's rest on an extended curve.", "HSE06": 0.0, "DD-r²SCAN": 0.09, "HISS": 0.0, "r²SCAN": 0.01}]}]}